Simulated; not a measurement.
{"formula": "CsNa5Sb2", "space_group": "Immm", "property": "refractive index and optical absorption", "method": {"name": "r²SCAN+rVV10 by independent particles, moved to HSE06's gap, without excitons, local fields, phonons or spin–orbit coupling", "program": "dft", "known_error": "In our tests on 54 crystals with direct gaps over 1.2 eV, it missed the refractive index measured below the gap by 3% on average, while Abbe numbers were about a quarter too high, and absorption near the edge was often only half the measured."}, "notes": ["If p, d or f levels of Sb form a band edge, spin–orbit coupling mixes them, which can shrink the spread between polarisations.", "The remaining notes are on the crystal's structure and ground state.", "With spin–orbit coupling a gap in r²SCAN+rVV10 is usually too narrow, so it needn't be nearer the real one than the gap without."], "caution": "Some of these results are doubtful; see the notes after them.", "values": {"refractive_index_at_long_wavelengths": 2.63, "electronic_permittivity": 6.93, "refractive_index_at_589_nm": 3.06, "refractive_index_at_589_nm_by_polarisation": {"along a": 3.18, "along b": 2.87, "along c": 3.16}, "birefringence_at_long_wavelengths": 0.039, "birefringence_at_589_nm": 0.313, "abbe_number": null, "onset_of_direct_absorption_at_1_per_μm_eV": 0.78, "onset_above_band_gap_eV": 0.13, "onset_of_direct_absorption_at_10_per_μm_eV": 1.86, "direct_absorption_at_589_nm_per_μm": 16, "efficiency_of_an_ideal_solar_cell_0.5_μm_thick_by_direct_absorption_percent": 19.2}, "structure": {"cell": {"a": 5.303, "b": 9.389, "c": 12.23}, "sites": [["Cs", "2a", 0, 0, 0], ["Na", "2d", 0.5, 0, 0.5], ["Na", "8l", 0, 0.1751, 0.3026], ["Sb", "4j", 0.5, 0, 0.2557]], "relaxed_in": "r²SCAN+rVV10", "starting_structure": "a calculated one from the Alexandria database"}, "ground_state": {"method": "r²SCAN+rVV10", "program": "dft", "energy_above_hull_meV_per_atom": 48, "magnetic_order": "none"}, "notes_on_the_results": {"notes": ["Every transition is moved up by 0.17 eV, which makes the least direct gap 0.65 eV, as in HSE06. That is also its band gap.", "The transition across r²SCAN+rVV10's least direct gap, at Γ, is allowed: its Kane energy 2|p|²/m is 1.01 eV, as a mean over polarisations (3.0 along a, 0.00 along b and 0.00 along c). Another strong transition lies only 0.12 eV higher, and isn't counted.", "Some polarisation reaches 1 per μm at 0.67 eV, and at 1.24 eV all of them do, a spread of 0.56 eV. By axis, it is first reached at 0.67 eV along a, 0.79 eV along b and 1.24 eV along c.", "Up to 8 eV, the mean ε₂, smoothed by 0.1 eV, has peaks of 11 at 3.2 eV and 5.3 at 4.8 eV.", "Light of 589 nm lies above the direct gap, so the index there is the real part of a complex one, which we haven't tested and which can change fast with the wavelength. The mean index doesn't rise from 656 nm to 486, where it is 3.02 and 2.70, so it has no Abbe number.", "Sunlight (AM1.5G) offers 61.1 mA/cm² above the band gap of 0.65 eV, of which a film 500 nm thick on a mirror, with no reflection at its front, absorbs 56.0. With only the radiative loss of a perfect absorber with that gap, a film's efficiency would be 19.2%.", "Spin–orbit coupling, which is left out, narrows the least direct gap by 0.15 eV, and may move the onsets by as much.", "The onsets share the error of HSE06's gap. In our tests on 27 semiconductors to which it gave under 1 eV, HSE06 missed the measured gap by 0.2 eV on average.", "The remaining notes are on the crystal's structure and ground state.", "In r²SCAN+rVV10, a gap as narrow as this crystal's is often half the real one, or less."]}, "run_times": {"this_property": ["HSE06 single point with band energies (8 atoms, 45 k-points, bands at 6 k-points): 10 s on 16 vCPUs (AMD EPYC).", "r²SCAN+rVV10 single point with independent-particle optics (8 atoms, 135 k-points, 94 bands, k·p interpolation between the k-points): 67 s on 4 vCPUs (Intel Xeon).", "r²SCAN+rVV10 single point with independent-particle optics (8 atoms, 135 k-points, 1 k-point for the optics, 12 empty bands): 44 s on 4 vCPUs (Intel Xeon).", "Together these used 10 vCPU-minutes."]}}